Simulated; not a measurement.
{"formula": "Hf2Ti3Bi", "space_group": "Fmmm", "property": "magnetic ordering temperature, exchange couplings and magnons", "method": {"name": "r²SCAN linear response, with a classical Monte Carlo", "program": "The DFT code and UppASD 6.0.2"}, "notes": ["The spins are turned slightly, with all the electrons free to relax, and the energy is mapped on E = −Σ J e·e over pairs of unit vectors, so a positive J favours parallel spins.", "The model leaves out anisotropy, which can hold a collinear order against a small gain.", "The Curie–Weiss temperature is much rougher than an ordering temperature, and can have the wrong sign where couplings compete.", "A coupling's neighbours are the number of such pairs that an atom of its first site has, on average.", "An element's sites are numbered as they come in the structure.", "The values leave out spin–orbit coupling."], "caution": "Some of these results are doubtful; see the notes after them.", "structure": {"cell": {"a": 6.033, "b": 9.686, "c": 16.647}, "sites": [["Hf", "8f", 0.25, 0.25, 0.25], ["Hf", "8g", 0.2392, 0, 0], ["Ti", "8i", 0, 0, 0.157], ["Ti", "16m", 0, 0.2497, 0.0795], ["Bi", "8i", 0, 0, 0.3309]], "relaxed_in": "r²SCAN", "starting_structure": "a calculated one from the Alexandria database"}, "values": {"neel_temperature_K": null, "mean_field_temperature_K": null, "curie_weiss_temperature_K": 69, "model_keeps_the_order": false, "magnon_bandwidth_meV": null, "mean_spins_with_what_they_induce_μB": {"Ti1": 0.4, "Ti2": 0.46}, "chief_couplings": [{"pair": "Ti2–Ti2", "distance_Å": 2.65, "neighbours": 1, "spins": "opposed", "J_meV": 30.4}, {"pair": "Ti2–Ti2", "distance_Å": 3.02, "neighbours": 2, "spins": "parallel", "J_meV": 7.0}, {"pair": "Ti2–Ti2", "distance_Å": 4.01, "neighbours": 2, "spins": "opposed", "J_meV": -4.3}, {"pair": "Ti2–Ti2", "distance_Å": 4.84, "neighbours": 1, "spins": "parallel", "J_meV": 4.1}, {"pair": "Ti2–Ti2", "distance_Å": 4.84, "neighbours": 1, "spins": "parallel", "J_meV": 2.7}, {"pair": "Ti1–Ti2", "distance_Å": 2.74, "neighbours": 2, "spins": "opposed", "J_meV": -8.3}, {"pair": "Ti1–Ti2", "distance_Å": 4.08, "neighbours": 4, "spins": "opposed", "J_meV": -4.9}, {"pair": "Ti1–Ti2", "distance_Å": 4.62, "neighbours": 2, "spins": "parallel", "J_meV": 6.2}, {"pair": "Ti1–Ti2", "distance_Å": 5.01, "neighbours": 2, "spins": "parallel", "J_meV": 2.6}]}, "ground_state": {"method": "r²SCAN", "program": "dft", "energy_above_hull_meV_per_atom": 81, "magnetic_order": "antiferromagnetic", "kind_of_order_is_decided_in_this_method": null}, "notes_on_the_results": {"notes": ["In this calculation it is a metal.", "All of one atom's couplings add up to: Ti1 +48.4, Ti2 +35.1 meV. In such a sum each counts as positive where it favours this order. The model fades them out between 12 and 24 Å, and each sum is of the faded ones, though the chief couplings are given whole. Couplings that aren't listed change these sums markedly. In the model, parallel spins lie 12 meV per spin above this order, with the structure held.", "Cooled in UppASD, the model ends in a spiral or canted state, 4.1 meV per spin below this order. That gain is 17.2% of the cooled state's energy. In that state the Ti2–Ti2 pairs at 2.65 Å that are opposed in this order have a mean cosine of +0.87, and the Ti1–Ti2 pairs at 4.62 Å that are parallel in this order have a mean cosine of −0.71.", "In a classical Monte Carlo (UppASD) the cooled state orders at 106 K, against 209 K in mean field. Since that state isn't the collinear order that was calculated, neither of its temperatures is given as a value. Couplings from small turns may not hold so far from the calculated order, so they suggest only that turning some spins would lower it. Moments this small change their size as they turn, which the model leaves out, so the temperatures may be wrong by a factor of two or more.", "The response is on a k-mesh of 375 points, with a smearing of 0.1 eV.", "A metal's distant couplings converge slowly. In our test on 142 metals of up to 16 atoms, by the force theorem, a k-mesh 1.5 times as fine, with the couplings faded out by 36 Å, changed the mean-field temperature by a median 1%. It changed those stiffnesses and magnon speeds that we would give as values by a median 3%, and one in ten by over 14%, and it reversed the order's stability against small turns in 9 of the metals.", "The remaining notes are on the crystal's structure and ground state.", "Whether the kind of order is decided isn't given, since it didn't pass our checks.", "DFT often gives a metal weak moments that the real one lacks, so this one's may not be real."]}, "run_times": {"this_property": ["r²SCAN single point (12 atoms, 75 k-points, spin-polarised, light settings): 64 s on 4 vCPUs (Intel Xeon).", "r²SCAN single point with exchange couplings (12 atoms, 375 k-points, spin-polarised): 21 min on 60 vCPUs (Intel Xeon).", "UppASD, classical Heisenberg Monte Carlo temperature scan with the model's ground state (6 spins and 4,263 couplings per cell, supercells of some thousands of spins): 5.0 min on 4 vCPUs (AMD EPYC).", "Together these used 22 vCPU-hours."]}}